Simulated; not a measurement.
{"formula": "KTlHg2Cl6", "space_group": "C2/c", "property": "Bader charges", "method": {"name": "r²SCAN+rVV10, with Bader's analysis of the density", "program": "our DFT code", "known_error": "In our tests on over 100 crystals, our DFT code's and VASP's mean charges of an element differed by 0.01 e in the median, and by about 0.3 e at most, in perchlorates, where our DFT code's match a calculation with all the electrons."}, "notes": ["Sites are numbered by element in the order of the structure's list, and are given only where an element's atoms differ by 0.05 e or more.", "A Bader charge is not an oxidation state: in a salt it's usually smaller, and in an alloy it also counts how the atoms share the space.", "Our own script averages the atoms' charges, and gives any maximum of the density on a bond between two like atoms of a non-metal or metalloid to those atoms.", "The values leave out spin–orbit coupling.", "The remaining notes are on the crystal's structure and ground state.", "Without spin–orbit coupling, the gap in r²SCAN+rVV10 of a halide of Tl or Pb is typically about 10% too narrow."], "caution": "The crystal's structure or ground state is in some doubt; see the notes after the results.", "values": {"mean_charges_e": {"K": 0.86, "Tl": 0.74, "Hg": 0.91, "Cl": -0.57}, "charges_of_unlike_sites_e": {"Cl1": -0.53, "Cl2": -0.53, "Cl3": -0.65}, "mean_basin_volumes_Å3": {"K": 20.4, "Tl": 28.8, "Hg": 23.0, "Cl": 30.5}}, "structure": {"cell": {"a": 13.992, "b": 11.103, "c": 7.444, "beta": 101.13}, "sites": [["K", "4e", 0, 0.167, 0.25], ["Tl", "4e", 0, 0.5271, 0.25], ["Hg", "8f", 0.2357, 0.1105, 0.6843], ["Cl", "8f", 0.1379, 0.3349, 0.0669], ["Cl", "8f", 0.1289, 0.0221, 0.9887], ["Cl", "8f", 0.1397, 0.3193, 0.5667]], "relaxed_in": "r²SCAN+rVV10", "starting_structure": "a calculated one from the Alexandria database"}, "ground_state": {"method": "r²SCAN+rVV10", "program": "our DFT code", "energy_above_hull_meV_per_atom": 42, "magnetic_order": "none"}, "notes_on_the_results": {"notes": ["The remaining notes are on the crystal's structure and ground state.", "The crystal's relaxation moved far from the starting structure."]}, "run_times": {"this_property": ["Our DFT code, r²SCAN+rVV10 single point with Bader charges (20 atoms, 75 k-points): 17 s on 16 vCPUs (Intel Xeon)."]}}